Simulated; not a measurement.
{"formula": "Hf2ZrNi2Pd2As4", "space_group": "Pm", "property": "orbital make-up of the electronic states", "method": {"name": "r²SCAN, with Löwdin's projections of the states", "program": "our DFT code", "known_error": "In our tests on 61 crystals, our DFT code and VASP agreed within 0.05 eV on a centre and 1 point on a share nine times in ten, but another choice of orbitals often changes a share by 10 to 60% of itself, and typically moves a centre by 0.1 eV, or by 0.3 for an early metal's d and 0.7 for a metal's p."}, "notes": ["Our DFT code projects the states on free atoms' orbitals, made orthogonal by Löwdin's method, and our own script averages over energy, so counts and shares are approximate.", "A shell's centre is the mean energy of the middle 80% of its filled states, over all its element's atoms, and its marks are the means around their 10% and 90% points. Its count includes its share of the bonds, so a formally empty shell has one too.", "Energies are from the Fermi level, and states are counted down to −12 eV, or −17 for Hf 5d, Zr 4d, As 4s and As 4p. A shell may have gaps between its marks, so its centre is a mean and needn't be a level. Weight in a distant band can pull a mark far out, and the centre too.", "Densities of states are of both spins, and are converged to about 5%, except beside narrow peaks and in dips. Those at the Fermi level are averaged over about 0.1 eV, so beside a steep edge they take in its tail.", "The rest of the states lies in shells that aren't named, such as most elements' outer s, or in no orbital, as between the atoms. Most metals' empty p shells aren't projected on, so their neighbours' counts and shares take in part of that weight.", "These states are calculated without spin–orbit coupling, which would split Hf 5d."], "structure": {"cell": {"a": 6.561, "b": 3.854, "c": 7.388, "beta": 90.92}, "sites": [["Hf", "1a", 0, 0, 0], ["Hf", "1b", 0.4429, 0.5, 0.517], ["Zr", "1a", 0.5122, 0, 0.1304], ["Ni", "1a", 0.5965, 0, 0.7659], ["Ni", "1b", 0.3562, 0.5, 0.877], ["Pd", "1a", 0.1208, 0, 0.3902], ["Pd", "1b", 0.8213, 0.5, 0.2607], ["As", "1a", 0.2236, 0, 0.7145], ["As", "1a", 0.7257, 0, 0.467], ["As", "1b", 0.2253, 0.5, 0.1817], ["As", "1b", 0.7257, 0.5, 0.9139]], "relaxed_in": "r²SCAN", "starting_structure": "a calculated one from the Open Quantum Materials Database"}, "values": {"filled_shells": {"Hf 5d": {"electrons_per_atom": 3.1, "centre_eV": -3.3, "lower_mark_eV": null, "upper_mark_eV": -0.8}, "Zr 4d": {"electrons_per_atom": 3.1, "centre_eV": -3.13, "lower_mark_eV": -7.8, "upper_mark_eV": -0.8}, "Ni 3d": {"electrons_per_atom": 8.9, "centre_eV": -2.38, "lower_mark_eV": -4.2, "upper_mark_eV": -1.1}, "Pd 4d": {"electrons_per_atom": 9.2, "centre_eV": -3.74, "lower_mark_eV": -5.6, "upper_mark_eV": -1.8}, "As 4s": {"electrons_per_atom": 1.5, "centre_eV": -12.27, "lower_mark_eV": -13.1, "upper_mark_eV": -8.0}, "As 4p": {"electrons_per_atom": 3.8, "centre_eV": -4.39, "lower_mark_eV": -6.6, "upper_mark_eV": -1.4}}, "states_at_the_fermi_level_per_eV_per_atom": 0.11, "mean_states_per_eV_per_atom_in_ranges_from_the_fermi_level": {"−1.5 to 0 eV": 0.52, "−0.3 to 0 eV": 0.14, "0 to 0.3 eV": 0.3, "0 to 1.5 eV": 0.47}, "shares_at_the_fermi_level_percent": {"Hf 5d": 26, "Ni 3d": 24, "As 4p": 20, "Zr 4d": 15, "Pd 4d": 9, "As 4s": 1, "the rest": 5}, "states_at_the_fermi_level_per_eV_per_atom_of_its_element": {"Hf 5d": 0.15, "Zr 4d": 0.18, "Ni 3d": 0.15, "Pd 4d": 0.054, "As 4s": 0.004, "As 4p": 0.059}}, "ground_state": {"method": "r²SCAN", "program": "our DFT code", "energy_above_hull_meV_per_atom": 10, "magnetic_order": "none"}, "notes_on_the_results": {"notes": ["Part of Hf 5d lies far down, among the s bands, which pull its lower mark down to −8.7 eV, so that isn't given as a value.", "Within 1.5 eV of the Fermi level the density of states, per eV and atom and averaged over about 0.1 eV, is highest (1.10) at −0.85 eV. Within 1.5 eV of the Fermi level it is lowest (0.10) at −0.05 eV."]}, "run_times": {"this_property": ["Our DFT code, r²SCAN single point with density of states (11 atoms, 270 k-points, 1,530-point k-mesh for the density of states): 86 s on 16 vCPUs (AMD EPYC)."]}}